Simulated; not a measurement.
{"formula": "Sc3RuPd2Ga3", "space_group": "P-62m", "property": "plasma frequency and Fermi velocity", "method": {"name": "r²SCAN", "program": "The DFT code and BoltzTraP2 26.3.1", "known_error": "In our tests on 28 metals, its plasma frequencies missed the measured ones by 13% in the median and were mostly too high, most of all in the magnets Fe and FeSn, at 1.7 and 2.6 times the measured."}, "notes": ["BoltzTraP2 interpolated the bands from 777 irreducible k-points. The sums over the Fermi surface are at 300 K, without spin–orbit coupling. The plasma frequency is Drude's, unscreened. All electrons are taken to have one mean free path λ, which isn't calculated. Correlations that make electrons heavier are left out."], "values": {"plasma_frequency_eV": 3.13, "rms_fermi_velocity_1e5_m_per_s": 3.2, "resistivity_times_mean_free_path_1e-16_ohm_m2": 17.6, "lowest_plasma_frequency_eV": 2.4, "highest_plasma_frequency_eV": 3.44, "resistivity_times_mean_free_path_along_best_axis_1e-16_ohm_m2": 15.3, "resistivity_times_mean_free_path_along_worst_axis_1e-16_ohm_m2": 25.5}, "structure": {"cell": {"a": 7.348, "c": 3.241}, "sites": [["Sc", "3f", 0.3832, 0, 0], ["Ru", "1a", 0, 0, 0], ["Pd", "2d", "1/3", "2/3", 0.5], ["Ga", "3g", 0.722, 0, 0.5]], "relaxed_in": "r²SCAN", "starting_structure": "a calculated one from the Open Quantum Materials Database"}, "ground_state": {"method": "r²SCAN", "program": "dft", "energy_above_hull_meV_per_atom": 2, "magnetic_order": "none"}, "notes_on_the_results": {"notes": ["The plasma frequency is 3.44 eV in the ab plane and 2.40 along c, with a root mean square of 3.13. On their own k-mesh, these sums have 0.62 states per eV and atom at the Fermi level.", "The resistivity times λ is 15.3 × 10⁻¹⁶ Ω m² in the ab plane and 25.5 along c, with a harmonic mean of 17.6."]}, "run_times": {"this_property": ["r²SCAN single point with band energies, 2 runs (9 atoms, 324 k-points): 24 s (bands at 64 k-points) and 29 s (bands at 132 k-points) on 4 vCPUs (AMD EPYC).", "r²SCAN single point with band energies, 5 runs (9 atoms, 324 k-points): from 17 s (bands at 315 k-points) to 26 s (bands at 777 k-points) on 16 vCPUs (AMD EPYC), summing to 99 s.", "BoltzTraP2, band interpolation and Boltzmann transport, 4 runs (9 atoms, 6 bands): from 4 s (64 irreducible k-points) to 11 s (777 irreducible k-points) on 4 vCPUs (AMD EPYC), summing to 26 s.", "Together these used 32 vCPU-minutes."]}}